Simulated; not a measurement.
{"formula": "CaAg2GeBr6", "space_group": "C2/c", "property": "electric field gradients and quadrupole couplings", "method": {"name": "r²SCAN+rVV10", "program": "dft", "known_error": "In our tests on 74 crystals, 83 quadrupole couplings of various elements lay typically 10% from the measured ones, and within 25% four times in five, though small ones can be far off."}, "notes": ["The gradients are for atoms at rest. Vzz is the tensor's principal value of largest size. A coupling is the size of eQVzz/h, for the isotope's tabulated quadrupole moment Q (Stone, IAEA, INDC(NDS)-0833, 2021). A site's number counts its element's sites in the structure's order.", "The remaining notes are on the crystal's structure and ground state.", "r²SCAN+rVV10 puts Cu's and Ag's filled d levels too high, so such a compound's gap is typically 1 to 2 eV too narrow, and can close."], "caution": "Some of these results are doubtful; see the notes after them.", "values": {"sites": {"Ag": {"Vzz_1e21_V_per_m2": 9.43, "asymmetry": 0.26}, "Ca": {"Vzz_1e21_V_per_m2": 0.7, "asymmetry": 0.62, "isotope": "43Ca", "quadrupole_coupling_size_MHz": 0.691, "highest_NQR_line_MHz": 0.142}, "Ge": {"Vzz_1e21_V_per_m2": 1.18, "asymmetry": 0.98, "isotope": "73Ge", "quadrupole_coupling_size_MHz": 5.6, "highest_NQR_line_MHz": 0.855}, "Br1": {"Vzz_1e21_V_per_m2": 14.0, "asymmetry": 1.0, "isotope": "79Br", "quadrupole_coupling_size_MHz": 105, "highest_NQR_line_MHz": 60.3}, "Br2": {"Vzz_1e21_V_per_m2": 3.58, "asymmetry": 0.54, "Vzz_axis": "at 70° to its shortest bond (to Ca)", "isotope": "79Br", "quadrupole_coupling_size_MHz": 26.7, "highest_NQR_line_MHz": 14.0}, "Br3": {"Vzz_1e21_V_per_m2": -22.2, "asymmetry": 0.67, "Vzz_axis": "at 77° to its shortest bond (to Ag)", "isotope": "79Br", "quadrupole_coupling_size_MHz": 166, "highest_NQR_line_MHz": 88.8}}}, "structure": {"cell": {"a": 12.483, "b": 12.838, "c": 7.425, "beta": 101.18}, "sites": [["Ag", "8f", 0.1211, 0.0866, 0.2882], ["Ca", "4e", 0, 0.4172, 0.25], ["Ge", "4e", 0, 0.7523, 0.25], ["Br", "8f", 0.1247, 0.2601, 0.1052], ["Br", "8f", 0.1311, 0.422, 0.6193], ["Br", "8f", 0.1246, 0.101, 0.646]], "relaxed_in": "r²SCAN+rVV10", "starting_structure": "a calculated one from the Alexandria database"}, "ground_state": {"method": "r²SCAN+rVV10", "program": "dft", "energy_above_hull_meV_per_atom": 31, "magnetic_order": "none"}, "notes_on_the_results": {"notes": ["By Löwdin's projections, Br1's p orbital along the axis of Vzz holds 1.73 electrons, and the two across it 1.85 each on average; Br2's p orbital along the axis of Vzz holds 1.81 electrons, and the two across it 1.83 each on average; Br3's p orbital along the axis of Vzz holds 1.92 electrons, and the two across it 1.74 each on average. These counts move charge from anions to cations, so they compare only between sites with like neighbours, and to about 0.03 electron. In our tests an imbalance of under 0.2 electron followed the gradient poorly.", "Where the asymmetry is near 1, Vzz's sign and axis say little.", "The remaining notes are on the crystal's structure and ground state.", "The crystal's relaxation moved far from the starting structure."]}, "run_times": {"this_property": ["r²SCAN+rVV10 single point with electric field gradients (20 atoms, 75 k-points): 23 s on 16 vCPUs (Intel Xeon).", "r²SCAN+rVV10 single point (20 atoms, 75 k-points): 41 s on 16 vCPUs (Intel Xeon).", "Together these used 17 vCPU-minutes."]}}